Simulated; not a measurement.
{"material": "Au₂Pb with Ag on 8 of 16 Au sites", "family": "alloyed compounds of solder joints and wire bonds", "design": {"compound": "Au2Pb", "pad_additive": "Ag", "pad_percent": 50, "solder_additive": "none", "solder_percent": 30}, "formula": "AuAgPb", "started_from": "a structure of the plain compound from a list of calculated crystals, which a learned potential may have relaxed", "space_group_of_that_start": "Pbcn", "method": "r²SCAN, at 0 K, with the cell and atoms relaxed and without spin–orbit coupling. Most runs of bands are", "check_against_measurements": {"summary": "For plain compounds the change of volume passed its check against diffraction, where differences between two missed by 1.6 percentage points (root mean square, 106 crystals), or 2.1 for those of Fe and Co (19). So did an additive's effect on it in alloys without Fe or Co, missing by 0.8 in 10 series. The heat was compared with calorimetry on 52 crystals, and on 11 additions, whose effects it missed by 3.7 kJ for each mole of atoms, against a bar of 2.5, and the energy above rivals is unchecked.", "properties": {"change of volume": {"bar": "missed, with an error in an additive's effect of 1.01 percentage points in alloys with Fe or Co, the only ones that missed, against a bar of 1 and 1.7 for predicting no change", "least_change_taken_as_resolved": "2.2 percentage points"}, "heat of reaction": {"bar": "missed, with an error in a change of 11 kJ for each mole of atoms, against a bar of 8 and 27 for predicting no change", "least_change_taken_as_resolved": "11.1 kJ/mol of atoms"}}}, "warnings": "The compound is in the lowest of the ordered structures that were tried, which isn't always the one that is known, and it may form only when hot or under pressure. Most measured compounds of Cu, Ni, Fe and Co give out more heat than is calculated, so a positive heat needn't mean that one doesn't form. The rivals are the elements and a list of binary compounds, calculated in the same way, with no solid solutions or ternary compounds. Phonons aren't tested.", "volume_change_on_forming_from_the_solid_elements_percent": -2.1, "heat_of_formation_kJ_per_mole_of_atoms": -3.47, "energy_above_its_rivals_kJ_per_mole_of_atoms": 1.15, "rivals_lowest_mixture_by_shares_of_the_atoms": {"Ag": 0.333, "Au2Pb": 0.333, "AuPb2": 0.333}, "largest_move_of_an_atom_on_relaxing_angstrom": 0.03, "largest_strain_of_the_cells_shape_percent": 0.6, "passes_the_test_of_stability": true, "test_of_stability": "On relaxing, no atom moves by over 0.6 Å and the cell's shape strains by at most 12%. The crystal also lies at most 5 kJ for each mole of atoms above its rivals, or, if the compound without additives already lies above its own rivals, at most 5 kJ more than that.", "volume_cubic_angstrom_per_atom": 21.533, "density_g_per_cm3": 13.162, "structure_before_relaxing": {"cell_angstrom": [[7.9996, 0.0, 0.0], [0.0, 11.432, 0.0], [0.0, 0.0, 5.6926]], "symbols": ["Pb", "Pb", "Pb", "Pb", "Pb", "Pb", "Pb", "Pb", "Au", "Au", "Au", "Au", "Ag", "Ag", "Ag", "Ag", "Au", "Au", "Au", "Au", "Ag", "Ag", "Ag", "Ag"], "fractional_positions": [[0.62585, 0.62529, 0.73702], [0.87415, 0.12529, 0.26298], [0.12585, 0.87471, 0.26298], [0.37415, 0.37471, 0.73702], [0.37415, 0.87471, 0.76298], [0.12585, 0.37471, 0.23702], [0.87415, 0.62529, 0.23702], [0.62585, 0.12529, 0.76298], [0.0, 0.5, 0.76822], [0.5, 0.0, 0.23178], [0.0, 0.0, 0.73178], [0.5, 0.5, 0.26822], [0.72794, 0.37663, 0.96785], [0.77206, 0.87663, 0.03215], [0.22794, 0.12337, 0.03215], [0.27206, 0.62337, 0.96785], [0.27206, 0.12337, 0.53215], [0.22794, 0.62337, 0.46785], [0.77206, 0.37663, 0.46785], [0.72794, 0.87663, 0.53215], [0.0, 0.75, 0.75], [0.5, 0.25, 0.25], [0.5, 0.75, 0.25], [0.0, 0.25, 0.75]]}, "structure_after_relaxing": {"cell_angstrom": [[8.0279, 0.0, 0.0], [0.0, 11.3672, 0.0], [0.0, 0.0, 5.6632]], "symbols": ["Pb", "Pb", "Pb", "Pb", "Pb", "Pb", "Pb", "Pb", "Au", "Au", "Au", "Au", "Ag", "Ag", "Ag", "Ag", "Au", "Au", "Au", "Au", "Ag", "Ag", "Ag", "Ag"], "fractional_positions": [[0.62715, 0.62498, 0.73479], [0.87285, 0.12498, 0.26521], [0.12715, 0.87502, 0.26521], [0.37285, 0.37502, 0.73479], [0.37528, 0.87669, 0.76248], [0.12472, 0.37669, 0.23752], [0.87528, 0.62331, 0.23752], [0.62472, 0.12331, 0.76248], [0.0, 0.5, 0.76645], [0.5, 0.0, 0.23355], [0.0, 0.0, 0.73375], [0.5, 0.5, 0.26625], [0.72949, 0.37581, 0.96711], [0.77051, 0.87581, 0.03289], [0.22949, 0.12419, 0.03289], [0.27051, 0.62419, 0.96711], [0.27209, 0.12559, 0.53416], [0.22791, 0.62559, 0.46584], [0.77209, 0.37441, 0.46584], [0.72791, 0.87441, 0.53416], [-5e-05, 0.75037, 0.7511], [0.50005, 0.25037, 0.2489], [0.49995, 0.74963, 0.2489], [5e-05, 0.24963, 0.7511]]}, "unchecked_band_gap_on_the_k_mesh_eV_negative_for_an_overlap": {"r²SCAN": -0.33, "HSE06 (r²SCAN's plus their difference on a coarser mesh)": -0.32}, "additives_sites": "One ordered arrangement, the lowest that the learned potential PET-MAD found on relaxing candidates. It also gave the starting volume.", "unused_percentage": "Where the design's additive is \"none\", nothing is added, and the percentage beside it has no effect.", "run_times": ["search of arrangements with the learned potential PET-MAD (24 atoms): 143 s on 16 vCPUs (AMD EPYC).", "r²SCAN relaxation of the cell, 2 runs (24 atoms): 426 to 823 s each on 16 vCPUs (Intel Xeon).", "r²SCAN bands in the DFT code, 2 runs (24 atoms): 31 to 135 s each on 16 vCPUs (Intel Xeon).", "HSE06 bands in the DFT code (24 atoms): 722 s on 16 vCPUs (Intel Xeon)."]}